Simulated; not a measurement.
{"fragment": "CoH(PF3)4", "formula": "CoP4HF12", "covered_by": "H*, 12 in the cell, or 8.1 a nm²", "face": "CoSi₂(111)", "about": "Part of a network of reactions for the thermal atomic layer deposition of CoSi2 on itself. The slab was cut from the crystal at rev-vdW-DF2's lattice (a = 5.349 Å), and is 10.7 Å thick, with its lowest 50% of atoms held and Si outermost. In rev-vdW-DF2 it had the lowest surface energy of 18 endings of 9 low-index faces that aren't polar, each in its smallest cell, at chemical potentials midway between those of the film's equilibria with its two neighbouring solids. In rev-vdW-DF2's tests of this slab with Cl, CO and an adatom, a finer k-mesh than the energies' moved an energy of adsorption by up to 0.02 eV (1.6%), a wider cell (where the site was the same) by 0.01 eV (1.2%), and more held layers by 0.09 eV (7.5%), where the percentages are of those energies' mean size.", "method": "Plane-wave PAW DFT in our DFT code. rev-vdW-DF2 made the structures and vibrations, from starts that learned potentials proposed, and r²SCAN+rVV10, optB88-vdW and RPBE are single points on those structures. optB88-vdW is close kin to rev-vdW-DF2, so their agreement shows little. RPBE has no dispersion, so it binds large fragments too weakly, to the slab and to each other. A star marks what is adsorbed. Energies are electronic, with no zero-point energy unless they say so. PET-MAD ran with D3 dispersion. The slab is Co48Si96, with its lowest 72 atoms held, in a cell of 1.49 nm² by 30 Å, with a dipole correction. Its k-mesh is 2×2 shifted for structures and 3×3 shifted for energies, which are extrapolated from a Gaussian smearing of 0.2 eV. Each energy had a search for lower electronic states. rev-vdW-DF2's also tested for a magnet, and the other methods have spin only where it found one. In a bond or a structure the slab's atoms are marked (s) and the layer's (l), and z is from the slab's highest atom under the layer alone. Atoms count as bonded within 1.22 times the sum of their covalent radii plus 0.1 Å, and hollows of different stacking aren't told apart. Wavenumbers are with the slab held still, so by the reduced mass the stretch of a bond to one of its atoms is too low, by up to about half where that atom is much the lighter. The layer is held still too, so the stretch of a heavy atom's bond to one of its light atoms can be several times too low. The layer's copies are spectators, and whatever the equation names is added to them. Every structure has that same count, which stay whole on the slab but are arranged anew, and its energy is taken against the layer alone, as its own search arranged it, which needn't be the lowest way. What is added can squeeze the spectators into the rest of a small cell, which can cost more than on a wide face at this coverage. Only a metal atom that is added, bare or in a complex, may bond to spectators, and not if one of its ligands is their like. Any other bond to one counts as another species, and so as another step. Whether such a layer would form, or last at a process's temperature, isn't tested here.", "the_layer_alone_in_rev-vdW-DF2": {"copies_by_their_bonds": {"H to 1 Co and 1 Si": 12}}, "known_errors": ["Against 9 binding energies of H, O and small molecules on Ru, Rh and Ir, derived from measurements, the mean absolute error was 0.33 eV (29% of the mean size) in rev-vdW-DF2, 0.49 (43%) in r²SCAN+rVV10, 0.33 (29%) in optB88-vdW and 0.29 (25%) in RPBE. In rev-vdW-DF2, all of them were too strong. RPBE's error is mostly that of NH₃ and two alkanes, which it binds too weakly or not at all. In rev-vdW-DF2, 7 differences between them of over 0.2 eV (0.61 on average) were 25% off, and 100% had the right sign. So rev-vdW-DF2 missed our pass mark (0.2 eV and 25%, with differences under 50% off and 85% right in sign). Trends between faces are barely tested. No measured case had a halogen, a precursor or a large ligand, or was on Mo or a compound.", "In all 26 whole reactions that were checked against tabulated enthalpies (of metal halides, carbonyls and RuO₄), all four methods put the way from the gaseous precursor to the film too far uphill, by a mean 1.6 to 1.9 eV a molecule (47% to 57% of the mean size). Their spread doesn't show this error, and how it's shared among the steps is unknown.", "That check is of clean faces. Among spectators only two values were checked, water's binding among O on Ru and CO's barrier to burning among O on Rh (with 0.44 of a layer, against the measured 0.5), and the mean absolute error was 0.18 eV (20% of the mean size) in rev-vdW-DF2, 0.33 (37%) in r²SCAN+rVV10, 0.18 (21%) in optB88-vdW and 0.27 (30%) in RPBE. These are too few for a pass.", "A lower arrangement may exist. A fragment that is no step's reactant has seldom had such a start.", "Of 161 random states and tops on covered faces, a search twice as long from another seed found one lower by over 0.1 eV for 29 (18%), by 1.12 eV at most, and only a higher one for 25. It found one for 1 of the 2 that had none.", "In 14 random cases with no spin in the narrower cells, VASP's r²SCAN+rVV10 gave the saddles' heights over their two ends within 0.008 eV of this program's on average (1.0% of their mean size), and 0.04 eV at worst."], "search": "The learned potential PET-MAD relaxed 56 starts, and then 32 changes to the lowest. The starts brought the free molecule down onto the layer or into a hole in it, or took its poses from the clean face, so a lower form may lie behind a barrier. Another learned potential relaxed the lowest again. DFT relaxed 4 of the proposed structures.", "reaction": "CoH(PF3)4(g) → CoH(PF3)4*", "its_energy_eV": {"covered": {"rev-vdW-DF2": -0.74, "r²SCAN+rVV10": -0.73, "optB88-vdW": -1.03, "RPBE": 0.12, "range": "1.15 eV, 176% of their mean size (0.30 eV without RPBE)", "signs": "differ, but only by RPBE's"}, "clean": {"rev-vdW-DF2": -0.55, "r²SCAN+rVV10": -0.61, "optB88-vdW": -0.75, "RPBE": 0.27}}, "rise_from_the_clean_face_eV": {"rev-vdW-DF2": -0.19, "r²SCAN+rVV10": -0.12, "optB88-vdW": -0.29, "RPBE": -0.15, "range": "0.17 eV, 91% of their mean size (0.17 eV without RPBE)", "signs": "agree"}, "in_rev-vdW-DF2": {"bonded": "it lies clear of the slab", "bonded_on_the_clean_face": "no bond to the slab", "bonds_to_the_slab_Å": "none, and the nearest contact is 2.95 Å", "own_bonds_Å": {"Co1–P3": 2.06, "F2–P3": 1.58, "P3–F4": 1.58, "P3–F5": 1.58, "Co1–P7": 2.06, "F6–P7": 1.58, "P7–F8": 1.58, "P7–F9": 1.58, "Co1–P11": 2.07, "F10–P11": 1.58, "P11–F12": 1.58, "P11–F13": 1.58, "Co1–P15": 2.08, "F14–P15": 1.57, "P15–F16": 1.57, "P15–F17": 1.57, "Co1–H18": 1.51}, "bader_charge_e": -0.12, "bader_charges_e": {"Co1": 0.01, "F2": -0.8, "P3": 2.39, "F4": -0.8, "F5": -0.79, "F6": -0.8, "P7": 2.38, "F8": -0.79, "F9": -0.8, "F10": -0.8, "P11": 2.38, "F12": -0.8, "F13": -0.79, "F14": -0.79, "P15": 2.41, "F16": -0.79, "F17": -0.79}, "work_function_eV": {"the_layer_alone": 4.3, "with_it": 4.46}, "wavenumbers_cm-1": "4 12 16 26 28 30 36 39 41 43 50 53 72 73 78 175 181 182 204 211 213 215 222 224 327 330 333 343 347 349 357 359 387 388 399 488 489 503 508 629 645 795 798 810 812 816 817 827 831 851 857 859 896 1879", "to_the_nearest_spectators_Å": ["F10–H(l) 2.87", "F12–H(l) 2.91", "F6–H(l) 2.95"], "structure_Å": "Co1 0.00 0.00 4.40; F2 -0.89 -2.80 3.28; P3 0.25 -2.02 4.03; F4 1.46 -2.49 3.14; F5 0.46 -3.04 5.23; F6 -2.94 -0.08 3.27; P7 -1.88 0.78 4.08; F8 -2.82 1.16 5.30; F9 -2.04 2.12 3.26; F10 1.45 2.49 3.13; P11 1.61 1.27 4.10; F12 2.95 0.70 3.50; F13 2.25 2.05 5.32; F14 1.28 -0.55 7.23; P15 0.00 -0.04 6.48; F16 -1.07 -0.92 7.22; F17 -0.21 1.30 7.27; H18 0.00 -0.01 2.89; H(l) -0.22 1.71 0.92; H(l) 3.77 -1.41 1.67; H(l) -4.65 0.47 0.92"}, "run_times": ["a search for a fragment's layers with the learned potential PET-MAD (179 atoms): 4,039 s on 16 vCPUs (Intel Xeon).", "anneals by molecular dynamics, and relaxations with a learned potential, and not DFT (156 atoms): 36 s on one shared H100.", "relaxations with a learned potential, and not DFT, 2 runs (156 to 174 atoms): 1 to 2 s each on one shared H100.", "rev-vdW-DF2 relaxation of a slab in our DFT code, 8 runs (156 to 174 atoms): 91 to 632 s each on 16 vCPUs (AMD EPYC, Intel Xeon).", "rev-vdW-DF2 single point on a slab in our DFT code, with a search for lower electronic states, 3 runs (156 atoms): 85 to 749 s each on 16 vCPUs (AMD EPYC, Intel Xeon).", "a search for a fragment's poses with the learned potential PET-MAD (162 atoms): 2,260 s on 16 vCPUs (Intel Xeon).", "a search for a fragment's poses among spectators with the learned potential PET-MAD (174 atoms): 880 s on 16 vCPUs (Intel Xeon).", "r²SCAN+rVV10 single point on a slab in our DFT code, with a search for lower electronic states, 2 runs (156 to 174 atoms): 472 to 879 s each on 16 vCPUs (AMD EPYC, Intel Xeon).", "optB88-vdW single point on a slab in our DFT code, with a search for lower electronic states, 2 runs (156 to 174 atoms): 81 to 276 s each on 16 vCPUs (AMD EPYC, Intel Xeon).", "RPBE single point on a slab in our DFT code, with a search for lower electronic states, 2 runs (156 to 174 atoms): 107 to 118 s each on 16 vCPUs (AMD EPYC, Intel Xeon).", "a run of our DFT code that needed more memory (174 atoms): 836 s on 16 vCPUs (AMD EPYC).", "rev-vdW-DF2 single point on a slab in our DFT code, with a search for lower electronic states (174 atoms): 344 s on 32 vCPUs (AMD EPYC).", "rev-vdW-DF2 force constants of an adsorbate by finite differences in our DFT code, 3 runs (174 atoms): 913 to 1,527 s each on 16 vCPUs (AMD EPYC, Intel Xeon)."]}